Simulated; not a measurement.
{"property": "capture of carriers at a defect's level", "host": "polar orthorhombic HfO₂", "formula": "HfO2", "space_group": "Pca2_1", "defect": "Ta on a site of Hf", "symbol": "Ta_Hf", "level": "(-4/-5)", "series": ["Capture at the levels of Ta_Hf in polar orthorhombic HfO₂", "Capture at the (-4/-5) level of Ta_Hf in polar orthorhombic HfO₂, alone and with a neighbouring defect", "Capture at the (-4/-5) level of defects on a site of Hf in polar orthorhombic HfO₂", "Capture at the (-4/-5) level of Ta on a cation's site, in several hosts"], "method": "Every value is calculated by DFT, and not measured, in our plane-wave PAW DFT code. Each is under its method's name: the screened hybrid HSE06; DD-r²SCAN, which is r²SCAN with a share of 1/ε∞ = 0.212 of unscreened exact exchange; the middle-range hybrid HISS; or plain r²SCAN, whose gap is too narrow. The cell has 144 sites, on r²SCAN's lattice, with one mean-value k-point and smooth cutoffs centred on 510 eV (HSE06 and HISS) and 540 eV (DD-r²SCAN and r²SCAN). Each charge's start came from a search of many sites, shapes and spins in r²SCAN and HSE06, on an earlier build. HSE06 relaxed those starts. To find two states that a downhill path joins, one charge's structure is then given the other charge and relaxed. Each method relaxed both states at those spins, and followed each along the line through the minima, with closed shells kept unpolarised. Lower electronic states were searched for at both minima's structures, and not at the other points. The points take a looser SCF tolerance than the default, which moved a test's energy by under 0.2 meV. Where the carrier leaves its orbital on the defect, the difference of the two curves is extended as a straight line. Levels have Kumagai and Oba's correction (Phys. Rev. B 89, 195205), and count from that method's own band edges. The ions beyond the cell are added, as a second vibration that a point charge displaces, to the relaxation energies, Huang–Rhys factors, light, barriers and cross-sections. Cross-sections follow Alkauskas, Yan and Van de Walle (Phys. Rev. B 90, 075202), on each method's anharmonic curves. All take HSE06's electron–phonon coupling with the bands within 26 meV of the edge, uncorrected for the cell's charge, and a point charge's Sommerfeld factor at HSE06's harmonic mean mass. That analysis is by our own code. There is no spin–orbit coupling, dispersion term, vibrational entropy or narrowing of the gap by vibrations.", "lab_check": {"result": "This kind missed most of the marks that were set before it was compared with measurements. Only its levels passed. The figures are HSE06's, mostly for Si, Ge and GaN, and no gate oxide or silicon nitride was checked.", "levels": "Passed in HSE06 and DD-r²SCAN, and missed in the other two. 55 of 57 were found, and missed by 0.13 eV on average (10% of the gap), and by up to 0.67. DD-r²SCAN's missed by 0.13, HISS's by 0.18 and r²SCAN's by 0.28. Differences within a host missed by 0.14 eV, which is 90% of their mean size, though those over 0.2 eV had the right sign in 93% of pairs. The only three in oxides (Ga₂O₃ and ZnO) were all about 0.4 eV too shallow (34 to 71% of their depth). HSE06's gaps of GaN and AlN are 8% too narrow, and the other hybrids' 5 to 16% too wide. Oxides' gaps may be further off.", "relaxation_energies": "Missed. 20 were too large by 0.17 eV on average (53% of the measured mean), as an offset and not a factor, and the other hybrids' were larger still. In GaN about 0.07 eV of that comes from how the measured ones are defined. Changes within a host were good to 28%, and those over 0.1 eV had the right sign in 96% of pairs. Ten phonon energies were 37% too low, largely as they leave out the ions beyond the cell.", "light": "Missed. All 16 energies were too low, by 0.45 eV on average (17%; DD-r²SCAN's missed by 12% and HISS's by 11%) and by up to 1.3 in ZnO, though changes over 0.2 eV within a host all had the right sign. Ten widths in GaN were within 11% on average, but their order was unreliable.", "cross_sections": "Missed badly. 30 of 44 got a value. The 16 that release under three times their relaxation energy were off by a median factor of 10, and by up to 10⁵. The other 14 were off by a median factor of about 6,000, and by up to 10¹⁰ or more, nearly all too low, as were all 7 at attractive centres.", "barriers": "Missed. The cross-sections' own had a value for only 11, which missed by 0.02 eV on average, or as much as their size. Of the 16 classical barriers on the curves, 8 were under 0.1 eV, and the rest were 0.12 to 2.3 eV. So a high barrier or a small cross-section here doesn't show that the real capture is slow."}, "known_error": "A random sample, of 69 levels of 25 defects, was repeated in HSE06 in a cell about twice as large, at one k-point. In gaps over 2 eV the levels moved by 0.3% of the gap on average, the relaxation energies by 1.5% of their mean and the barriers by 5% of theirs. In narrower gaps those were 1.3%, 7% and 27%, the last mostly in a few cases. Cross-sections typically moved under twofold, but at worst by over 10⁵ (in Ge). By the later, fuller set of those repeats, about one in nine distances between the minima, and one in seven Huang–Rhys factors, moved by 10% or more. Searching 26 crossings in all coordinates changed their barriers by about 20% of their mean, and lowered 5 by over 0.1 eV. In a small cell, VASP's HSE06 repeated 172 sums of the two relaxation energies to 0.3% of their mean in the wider gaps, and to 0.5% in the narrower. In one more it ended in another electronic state, and was 55% higher. A barrier that rests on an extended curve is rough. Searching 61 defects again, with three times the random moves, found a lower state at 7 of their 183 stable charges (4%).", "definitions": "Q is the mass-weighted distance along the straight line from the higher charge's minimum (x = 0) to the lower's (x = 1). A charge's relaxation energy is its energy at the other's structure above its own minimum. Its phonon energy is from the cell's curvature along Q about that minimum, and its Huang–Rhys factor counts the phonons in its relaxation. A barrier on the curves is the least classical energy at which the two states meet, with the carrier at its band's edge. Tunnelling or a crossing off the line can make a real activation energy far lower, and a repulsive centre's field adds to it. Marcus's is (released − λ)²/4λ, for the mean relaxation energy λ, where the two are within twofold. A capture is inverted if it releases more than the final charge's relaxation energy. Light's energies are vertical ones, between the level and that band's edge. They're given where they lie in the gap and both charges keep the carrier on the defect, and don't show that it glows. A width is at half height, for a Gaussian. It takes one vibration along the line for all those in the cell, and so is narrower than they would give wherever soft and stiff ones both take part. A cross-section is for direct capture by many phonons alone, into one final structure, and is the coefficient over √(3kT/m), with the density-of-states mass. It leaves out capture through excited or hydrogen-like states, other vibrations, Auger capture and light, so a real one can be far larger. The carrier is taken to be in its band, though many oxides trap holes by themselves. A host's atom between the sites, with an empty site beside it, has sometimes just swung aside by about 1 Å, with its bonds whole. A small v is a vacancy.", "notes_with_values_in_HSE06_unless_they_name_another_method": ["Some of these results are doubtful; see the notes after them."], "band_gap_eV": {"HSE06": 6.09, "DD-r²SCAN": 6.88, "HISS": 6.97, "r²SCAN": 4.94}, "level_above_valence_band_eV": {"HSE06": 5.74, "DD-r²SCAN": 6.24, "HISS": 6.52, "r²SCAN": 4.9}, "distance_between_the_minima_u½Å": {"HSE06": 2.55, "DD-r²SCAN": 2.58, "HISS": 2.65, "r²SCAN": 2.5}, "longest_move_of_an_atom_Å": {"HSE06": 0.13, "DD-r²SCAN": 0.13, "HISS": 0.14, "r²SCAN": 0.14}, "part_of_each_relaxation_energy_from_ions_beyond_the_cell_eV": 0.29, "states": [{"charge": -4, "net_spin_μB": 1, "structure_in_HSE06": "One Ta lies 0.60 Å from a 7-fold site of Hf, with 6 O at 2.10 to 2.57 Å. Of the host's other atoms, these have drawn together: O–Hf from 3.25 to 2.69 Å, Hf–O from 3.25 to 2.67 Å and Hf–O from 3.42 to 2.66 Å.", "relaxation_energy_eV": {"HSE06": 0.77, "DD-r²SCAN": 0.79, "HISS": 0.83, "r²SCAN": 0.71}, "phonon_energy_meV": {"HSE06": 24, "DD-r²SCAN": 24, "HISS": 24, "r²SCAN": 23}, "Huang_Rhys_factor": {"HSE06": 23.0, "DD-r²SCAN": 24.0, "HISS": 25.0, "r²SCAN": 22.0}}, {"charge": -5, "net_spin_μB": 0, "structure_in_HSE06": "One Ta lies 0.65 Å from a 7-fold site of Hf, with 6 O at 2.09 to 2.66 Å and 1 Hf at 2.86 Å. Of the host's other atoms, these have drawn together: O–Hf from 3.25 to 2.60 Å, Hf–O from 3.25 to 2.64 Å and Hf–O from 3.42 to 2.62 Å.", "relaxation_energy_eV": {"HSE06": 0.73, "DD-r²SCAN": 0.76, "HISS": 0.8, "r²SCAN": 0.66}, "phonon_energy_meV": {"HSE06": 25, "DD-r²SCAN": 25, "HISS": 26, "r²SCAN": 24}, "Huang_Rhys_factor": {"HSE06": 21.0, "DD-r²SCAN": 22.0, "HISS": 23.0, "r²SCAN": 19.0}}], "electron_capture": {"reaction": "Ta_Hf(-4) + e⁻ → Ta_Hf(-5)", "centre": "repulsive", "energy_released_eV": {"HSE06": 0.35, "DD-r²SCAN": 0.64, "HISS": 0.45, "r²SCAN": 0.04}, "barrier_on_the_curves_eV": {"HSE06": 0.05, "DD-r²SCAN": 0.01, "HISS": 0.04}, "Marcus's_barrier_eV": {"HSE06": 0.05, "DD-r²SCAN": 0.01, "HISS": 0.04, "r²SCAN": 0.15}, "absorbed_light_that_frees_the_carrier_eV": {"HSE06": 1.12, "DD-r²SCAN": 1.43, "HISS": 1.27, "r²SCAN": 0.75}, "doubts_on_the_cross_section": "A point charge overstates the repulsion of so heavy or weakly screened a carrier.", "direct_multiphonon_cross_section_at_300_K_cm²": {"HSE06": 7e-23, "DD-r²SCAN": 4.4e-22, "HISS": 1.1e-22, "r²SCAN": "under 1e-24"}, "its_range_among_the_hybrids_in_decades": 0.8, "in_HSE06": {"coupling_eV_per_u½Å": 0.0091, "coupling_taken_at": "Ta_Hf(-5)", "Sommerfeld_factor_at_300_K": 3.1e-07, "coefficient_at_300_K_cm³_per_s": 5.9e-16, "cross_section_cm²": {"150 K": "under 1e-24", "450 K": 7.3e-22}, "its_activation_energy_near_300_K_eV": 0.16}}, "hole_capture": {"reaction": "Ta_Hf(-5) + h⁺ → Ta_Hf(-4)", "centre": "attractive", "energy_released_eV": {"HSE06": 5.74, "DD-r²SCAN": 6.24, "HISS": 6.52, "r²SCAN": 4.9}, "barrier_on_the_curves_eV": {"HSE06": "over 2.5", "DD-r²SCAN": "over 2.5", "HISS": "over 2.5", "r²SCAN": "over 2.5"}, "Marcus's_barrier_eV": {"HSE06": "over 2.5", "DD-r²SCAN": "over 2.5", "HISS": "over 2.5", "r²SCAN": "over 2.5"}, "emitted_light_eV": {"HSE06": 4.97, "DD-r²SCAN": 5.45, "HISS": 5.69, "r²SCAN": 4.19}, "its_width_at_0_K_eV": {"HSE06": 0.45, "DD-r²SCAN": 0.45, "HISS": 0.46, "r²SCAN": 0.44}, "doubts_on_the_cross_section": "In HSE06 the capture releases over three times its relaxation energy, where one vibration gives far too little, and other routes usually take over. An attractive centre often captures much faster through its hydrogen-like states.", "direct_multiphonon_cross_section_at_300_K_cm²": {"HSE06": "under 1e-24", "DD-r²SCAN": "under 1e-24", "HISS": "under 1e-24", "r²SCAN": "under 1e-24"}, "in_HSE06": {"coupling_eV_per_u½Å": 0.0066, "coupling_taken_at": "Ta_Hf(-4)", "Sommerfeld_factor_at_300_K": 51.0}}, "agreement_between_methods": {"the_level_lies": {"in the gap's upper half": "HSE06, DD-r²SCAN, HISS and r²SCAN"}, "the_lower_barrier_on_the_curves_is": {"the electron's": "HSE06, DD-r²SCAN, HISS and r²SCAN"}, "the_electron's_capture_is": {"not inverted": "HSE06, DD-r²SCAN, HISS and r²SCAN"}, "the_hole's_capture_is": {"inverted": "HSE06, DD-r²SCAN, HISS and r²SCAN"}, "range_of_λ_among_the_hybrids_as_percent_of_its_mean": 8}, "atoms_in_HSE06": {"orbital_that_takes_the_carrier": "By Löwdin's projections at x = 0.5 and one k-point, which can make like atoms differ, it has 53% on Ta1 (mostly d), 10% on Hf1 (mostly d) and 9% on Hf2 (mostly d), and 3% on the half of the atoms that is furthest from the defect.", "bonds_and_near_distances_that_change_most_Å_from_-4_to_-5": ["O7–Hf4 3.040 → 2.884", "O9–Hf2 2.836 → 2.980", "Hf1–O8 2.582 → 2.719", "Hf1–Ta1 2.964 → 2.857", "O2–Hf3 2.692 → 2.598", "O6–Ta1 2.569 → 2.661"], "columns": "atom | place at x = 0, in Å from the defect's middle | move to x = 1, in Å | moments at x = 0 and 1, in μB | Bader charges likewise", "nearest_atoms": ["Ta1 | 0.00 0.00 0.00 | -0.02 0.06 0.02 | 0.66 0.00 | 1.35 1.12", "O1 | -1.25 0.91 -1.42 | 0.02 -0.03 -0.04 | 0.02 0.00 | -1.39 -1.37", "O2 | 1.29 0.78 -1.47 | -0.03 0.03 -0.06 | 0.04 0.00 | -1.37 -1.38", "O3 | 0.05 0.27 2.10 | -0.02 -0.04 0.03 | 0.01 0.00 | -1.38 -1.38", "O4 | 0.91 -1.80 0.91 | -0.03 -0.03 0.00 | 0.02 0.00 | -1.40 -1.40", "O5 | -1.70 -1.32 0.89 | -0.04 0.00 0.02 | 0.01 0.00 | -1.40 -1.40", "O6 | 0.83 -1.78 -1.66 | 0.01 -0.01 -0.02 | 0.01 0.00 | -1.40 -1.40", "Hf1 | 2.18 2.00 -0.12 | -0.06 -0.05 0.04 | 0.05 0.00 | 2.41 2.25", "Hf2 | -2.52 2.04 -0.20 | 0.07 -0.07 0.03 | 0.05 0.00 | 2.51 2.33", "O7 | -2.48 1.36 1.80 | -0.05 0.05 0.12 | 0.02 0.00 | -1.39 -1.39", "Hf3 | -0.53 2.18 -2.88 | 0.03 -0.01 0.01 | 0.01 0.00 | 2.77 2.77", "O8 | 3.47 3.67 -1.61 | 0.04 0.04 -0.02 | 0.00 0.00 | -1.41 -1.40", "O9 | -4.54 3.34 -1.71 | -0.03 0.03 -0.02 | 0.00 0.00 | -1.37 -1.36", "Hf4 | -2.85 2.25 4.69 | 0.01 0.00 -0.03 | 0.00 0.00 | 2.76 2.76"]}, "curves_in_HSE06": {"columns": "x | Q in u½Å | the cell's energy in eV above its own minimum, of Ta_Hf(-4) | of Ta_Hf(-5). Brackets mark a point that the curve leaves out, as one charge's electrons are changing their state there or before it, and a dash one that wasn't obtained.", "points": ["-2.64 | -6.73 | 2.429 | –", "-1.87 | -4.77 | 1.376 | (2.524)", "-1.19 | -3.03 | 0.583 | (1.741)", "-0.55 | -1.41 | 0.132 | 0.986", "0.00 | 0.00 | 0.000 | 0.440", "0.25 | 0.64 | 0.028 | 0.254", "0.50 | 1.27 | 0.115 | 0.116", "0.75 | 1.91 | 0.263 | 0.030", "1.00 | 2.55 | 0.475 | 0.000", "1.55 | 3.95 | 1.170 | 0.151", "2.08 | 5.31 | 2.179 | 0.613", "2.62 | 6.68 | 3.526 | 1.411", "3.17 | 8.08 | 5.286 | 2.611"]}, "host_crystal": {"primitive_cell_Å": ["0.0000 5.0301 0.0000", "0.0000 0.0000 5.0588", "5.2461 0.0000 0.0000"], "supercell_matrix": [[-2, 1, -1], [1, -2, -1], [-1, -2, 1]], "nearest_image_Å": 12.4, "means_over_directions_in_r²SCAN": {"optical_permittivity": 4.71, "static_permittivity": 21.6, "mean_longitudinal_optical_phonon_meV": 81}, "masses_of_one_band_and_valley_in_HSE06": {"electron": {"density_of_states": 1.9, "harmonic_mean": 1.8}, "hole": {"density_of_states": 3.5, "harmonic_mean": 1.9}}}, "notes_on_the_results": {"notes_with_values_in_HSE06_unless_they_name_another_method": ["In HSE06, DD-r²SCAN, HISS and r²SCAN the charge correction of Ta_Hf(-5) is large or fits poorly, so the level is less sure.", "With no defect, this host traps electrons in HSE06, and this level is little deeper than that, if at all. "]}, "run_times": ["HSE06 relaxation and search for lower electronic states in our DFT code, 3 runs (144 atoms): 35 to 50 s each on one H100.", "HSE06 in our DFT code: both charges' relaxations, the points of both curves, and the searches for lower electronic states (144 atoms): 343 s on one H100.", "HSE06 relaxation of the perfect supercell, and band edges in the primitive cell, in our DFT code (144 atoms): 20 s on one H200.", "HSE06 electron–phonon couplings with the band edges in our DFT code (144 atoms): 198 s on one H100.", "DD-r²SCAN in our DFT code: both charges' relaxations, the points of both curves, and the searches for lower electronic states (144 atoms): 411 s on one H100.", "DD-r²SCAN relaxation of the perfect supercell, and band edges in the primitive cell, in our DFT code (144 atoms): 23 s on one H200.", "HISS in our DFT code: both charges' relaxations, the points of both curves, and the searches for lower electronic states (144 atoms): 416 s on one H100.", "HISS relaxation of the perfect supercell, and band edges in the primitive cell, in our DFT code (144 atoms): 46 s on one H200.", "r²SCAN in our DFT code: both charges' relaxations, the points of both curves, and the searches for lower electronic states (144 atoms): 993 s on 32 vCPUs (AMD EPYC).", "r²SCAN relaxation of the perfect supercell, and band edges in the primitive cell, in our DFT code (144 atoms): 34 s on 32 vCPUs (AMD EPYC)."]}